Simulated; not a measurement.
{"formula": "Fe3B7O13I", "space_group": "R3c", "property": "refractive index and optical absorption", "method": {"name": "r²SCAN+U by independent particles, moved to HSE06's gap, without excitons, local fields, phonons or spin–orbit coupling", "program": "dft", "known_error": "We have no test on magnets, and in our tests on 54 other crystals with direct gaps over 1.2 eV, it missed the refractive index measured below the gap by 3% on average."}, "notes": ["In a magnet one shift for all transitions is crude, and those within an ion's own shell, which colour many such crystals, are missing. If p, d or f levels of I form a band edge, spin–orbit coupling mixes them, which can brighten a weak or forbidden transition, though not one that parity forbids, and can shrink the spread between polarisations.", "The onsets share the error of HSE06's gap. In our tests on 44 magnetic insulators of 3d metals, HSE06 missed the measured gap, mostly an edge of absorption, by 0.7 eV on average, and was usually too wide.", "The remaining notes are on the crystal's structure and ground state.", "In our tests on oxides, the gap in r²SCAN with a U missed measured ones by 0.5 eV on average, and was about as often too wide as too narrow.", "r²SCAN+U can choose the wrong magnetic order, or give one to a crystal that really has none."], "caution": "Some of these results are doubtful; see the notes after them.", "values": {"refractive_index_at_long_wavelengths": 1.85, "electronic_permittivity": 3.42, "refractive_index_at_589_nm": 1.88, "birefringence_at_long_wavelengths": 0.002, "birefringence_at_589_nm": 0.002, "abbe_number": 40, "onset_of_direct_absorption_at_1_per_μm_eV": 4.12, "onset_above_band_gap_eV": 0.06, "onset_of_direct_absorption_at_10_per_μm_eV": 5.03, "direct_absorption_at_589_nm_per_μm": 0, "efficiency_of_an_ideal_solar_cell_0.5_μm_thick_by_direct_absorption_percent": 0.0}, "measured": ["Measured on Fe3B7O13I (boracite): size of the birefringence 0.002 (single crystal, 298 K, switchable, sign reverses on 180° ferroelectric switching, light along polar axis)."], "structure": {"cell": {"a": 8.674, "c": 21.238}, "sites": [["Fe", "18b", 0.0216, 0.5107, 0], ["B", "6a", 0, 0, 0.1021], ["B", "18b", 0.0038, 0.5007, 0.2515], ["B", "18b", 0.0995, 0.2022, 0.4738], ["O", "6a", 0, 0, 0.4901], ["O", "18b", 0.0018, 0.1593, 0.6061], ["O", "18b", 0.0224, 0.2217, 0.9152], ["O", "18b", 0.0294, 0.4442, 0.6904], ["O", "18b", 0.0767, 0.379, 0.1316], ["I", "6a", 0, 0, 0.2568]], "relaxed_in": "r²SCAN+U (U = 2.5 eV on Fe)", "starting_structure": "a calculated one from the Materials Project"}, "ground_state": {"method": "r²SCAN+U", "program": "dft", "energy_above_hull_meV_per_atom": 0, "magnetic_order": "antiferromagnetic"}, "notes_on_the_results": {"notes": ["Every transition is moved up by 0.66 eV, which makes the least direct gap 4.08 eV, as in HSE06. That is also its band gap, to within 0.02 eV.", "The transition across r²SCAN+U's least direct gap, at Γ, is forbidden or nearly so: its Kane energy 2|p|²/m is under 0.01 eV. No transition at that point up to 3.0 eV higher has a mean Kane energy of 1 eV.", "Some polarisation reaches 1 per μm at 4.10 eV, and at 4.21 eV all of them do, a spread of 0.11 eV. By axis, it is first reached at 4.16 eV across c and 4.10 eV along c.", "Up to 11 eV, the mean ε₂, smoothed by 0.1 eV, has peaks of 1.8 at 5.5 eV and 3.9 at 9.1 eV.", "The order of its spins splits polarisations that the given structure makes alike, so the spread of the onsets is unsure, and the birefringence may owe something to that order."]}, "run_times": {"this_property": ["HSE06 single point with band energies (48 atoms, 16 k-points, bands at 4 k-points, spin-polarised): 5.1 min on 16 vCPUs (AMD EPYC).", "r²SCAN+U single point with independent-particle optics (48 atoms, 108 k-points, 308 bands, k·p interpolation between the k-points, spin-polarised): 8.5 min on 16 vCPUs (AMD EPYC).", "r²SCAN+U single point with independent-particle optics (48 atoms, 108 k-points, 1 k-point for the optics, 97 empty bands, spin-polarised): 9.2 min on 16 vCPUs (AMD EPYC).", "Together these used 6.1 vCPU-hours."]}}